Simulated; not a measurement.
{"formula": "BaCrN3", "space_group": "P2_1/m", "property": "relaxed structure and formation energy", "method": {"name": "r²SCAN", "program": "dft", "known_error": "On magnetic metals in our tests, it missed measured formation enthalpies by 0.08 eV per atom and volumes by 2% on average. Its competing phases and elements may have used any of our builds. Put on one zero, their energies agreed within 0.13 meV per atom in nine of ten, but about one magnetic run in fifty ended in another state."}, "notes": ["The hull is built from a list of measured and predicted phases of these elements, in the same method. Most of those were relaxed by a learned potential and then loosely by DFT, which in a few left the potential's cell as it was.", "In our tests the cohesive energies of 22 transition metals missed by 0.4 eV per atom on average, and a compound carries its elements' errors in proportion.", "The states at the Fermi level are averaged over about 0.1 eV.", "A label such as N1 counts that element's sites, in the structure's order.", "The formation energy is relative to bcc Ba, antiferromagnetic bcc Cr and N₂ molecules.", "Our list of phases has no other structure of this formula, so none was compared.", "r²SCAN can give a metal moments that are too large, or that the real one lacks, and can choose the wrong order."], "caution": "Some of these results are doubtful; see the notes after them.", "values": {"formation_energy_eV_per_atom": -0.762, "energy_above_hull_meV_per_atom": 50, "cohesive_energy_eV_per_atom": 4.74, "band_gap_eV": 0.0, "states_at_fermi_level_per_eV_per_atom": 0.11, "unenhanced_sommerfeld_coefficient_mJ_per_K2_per_mol_of_atoms": 0.27, "density_g_per_cm3": 5.12, "volume_Å3_per_atom": 15.0, "magnetic_order": "ferromagnetic", "kind_of_order_is_decided_in_this_method": true, "net_moment_μB_per_formula_unit": 1.0, "dimensions_of_bonding": 3, "is_polar": false, "nearest_neighbours_Å": {"N–N": 1.29, "Cr–N": 1.76, "Ba–N": 2.79}, "neighbours": {"Ba": "11 N at 2.79 to 3.22 Å [1 more N at 3.72 Å]", "Cr": "4 N (1 at 1.76, 2 at 1.79 and 1 at 1.90 Å) [CrN₄ tetrahedron]", "N1": "2 Cr at 1.79 Å (180° apart) and 4 Ba (2 at 3.01 and 2 at 3.09 Å)", "N2": "1 N at 1.29 Å, 1 Cr at 1.76 Å (N–N–Cr 163°) and 3 Ba (1 at 2.79 and 2 at 2.94 Å)", "N3": "1 N at 1.29 Å, 1 Cr at 1.90 Å (N–N–Cr 124°) and 4 Ba (1 at 2.93, 2 at 3.02 and 1 at 3.22 Å)"}, "shortest_distances_of_other_pairs_Å": {"Ba–Cr": 3.37, "Cr–Cr": 3.57}, "lowest_mixture_of_other_formulas": [{"formula": "Ba2Cr2N5", "space_group": "C2/c", "share_of_atoms": 0.9, "formation_energy_eV_per_atom": -0.901, "structure_is_from": "our own calculations"}, {"formula": "N2", "space_group": "Pa-3", "share_of_atoms": 0.1, "formation_energy_eV_per_atom": -0.016, "structure_is_from": "the Materials Project"}], "energy_above_that_mixture_meV_per_atom": 50}, "structure": {"cell": {"a": 4.163, "b": 5.745, "c": 6.444, "beta": 103.3}, "sites": [["Ba", "2e", 0.3882, 0.25, 0.7278], ["Cr", "2e", 0.0819, 0.25, 0.1687], ["N", "2a", 0, 0, 0], ["N", "2e", 0.4941, 0.25, 0.3164], ["N", "2e", 0.8114, 0.25, 0.3687]], "relaxed_in": "r²SCAN", "before_relaxation": {"source": "a calculated one from the Alexandria database", "space_group": "P2_1/m", "cell": {"a": 4.209, "b": 5.783, "c": 6.497, "beta": 104.2}, "sites": [["Ba", "2e", 0.385, 0.25, 0.7317], ["Cr", "2e", 0.0828, 0.25, 0.1695], ["N", "2a", 0, 0, 0], ["N", "2e", 0.4964, 0.25, 0.3164], ["N", "2e", 0.8126, 0.25, 0.3653]]}}, "notes_on_the_results": {"notes": ["DFT reaches this structure both by itself and after a learned potential has taken the relaxation's first steps. No distortion of lower symmetry was looked for, except any that an order of spins or orbitals brings, so the crystal may be unstable against one.", "Through its 11 N, Ba shares faces with 4 Ba, edges with 6 Ba and 7 Cr, and corners with 4 Ba and 1 Cr. Through its 4 N, Cr shares edges with 7 Ba, and corners with 1 Ba and 2 Cr (Cr–N–Cr 180°).", "The relaxed crystal is itself among the listed phases, one from Alexandria.", "It has no gap, as the valence and conduction bands overlap, by at least 0.50 eV.", "Its bands, in r²SCAN, touch or overlap only slightly, and that functional can close a real gap."]}, "run_times": {"relaxation_and_ground_state": ["The learned potential PET-OMat, first guess at the structure, which DFT may not use (10 atoms): 13 s on 4 vCPUs (AMD EPYC).", "r²SCAN single point, 3 runs (10 atoms): from 13 s (60 k-points, spin-polarised) to 14 s (300 k-points, light settings) on 4 vCPUs (AMD EPYC), summing to 40 s.", "r²SCAN single point, 29 runs (spin-polarised): from 8 s (10 atoms, 300 k-points, light settings) to 44 s (20 atoms, 336 k-points) on 16 vCPUs (AMD EPYC), summing to 8.0 min.", "r²SCAN relaxation, 6 runs (spin-polarised): from 12 s (10 atoms, 108 k-points, 6 steps) to 69 s (40 atoms, 72 k-points, 7 steps) on 16 vCPUs (AMD EPYC), summing to 3.7 min.", "r²SCAN single point with band energies, 4 runs (10 atoms, 576 k-points, spin-polarised): from 18 s (bands at 29 k-points) to 36 s (bands at 416 k-points) on 16 vCPUs (AMD EPYC), summing to 98 s.", "Together these used 3.6 vCPU-hours."]}}